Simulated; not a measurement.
{"formula": "HgZn3Te4", "space_group": "Pmn2_1", "property": "Bader charges", "method": {"name": "r²SCAN+rVV10, with Bader's analysis of the density", "program": "our DFT code", "known_error": "In our tests on over 100 crystals, our DFT code's and VASP's mean charges of an element differed by 0.01 e in the median, and by about 0.3 e at most, in perchlorates, where our DFT code's match a calculation with all the electrons."}, "notes": ["A Bader charge is not an oxidation state: in a salt it's usually smaller, and in an alloy it also counts how the atoms share the space.", "Our own script averages the atoms' charges, and gives any maximum of the density on a bond between two like atoms of a non-metal or metalloid to those atoms.", "The values leave out spin–orbit coupling.", "The remaining notes are on the crystal's structure and ground state.", "Without spin–orbit coupling, a narrow gap in r²SCAN+rVV10 of a compound of Sb, Te, Hg or Tl can be too wide as well as too narrow.", "With spin–orbit coupling a gap in r²SCAN+rVV10 is usually too narrow, so it needn't be nearer the real one than the gap without."], "values": {"mean_charges_e": {"Hg": 0.17, "Zn": 0.6, "Te": -0.49}, "mean_basin_volumes_Å3": {"Hg": 28.7, "Zn": 16.9, "Te": 39.3}}, "structure": {"cell": {"a": 8.719, "b": 7.549, "c": 7.193}, "sites": [["Hg", "2a", 0, 0.1658, 0], ["Zn", "2a", 0, 0.8273, 0.4953], ["Zn", "4b", 0.2496, 0.335, 0.4935], ["Te", "2a", 0, 0.1617, 0.3906], ["Te", "2a", 0, 0.8155, 0.8617], ["Te", "4b", 0.2388, 0.6594, 0.3604]], "relaxed_in": "r²SCAN+rVV10", "starting_structure": "a calculated one from the Alexandria database"}, "ground_state": {"method": "r²SCAN+rVV10", "program": "our DFT code", "energy_above_hull_meV_per_atom": 9, "magnetic_order": "none"}, "run_times": {"this_property": ["Our DFT code, r²SCAN+rVV10 single point with Bader charges (16 atoms, 96 k-points): 22 s on 16 vCPUs (AMD EPYC)."]}}